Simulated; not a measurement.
{"material": "amorphous Si₃₀Ge₁₈Te₃₆Se₁₆", "nominal_atomic_percent": {"Ge": 18.0, "Se": 16.0, "Si": 30.0, "Te": 36.0}, "how_its_cells_were_made": "A learned potential (a NEP) cooled 6 melts of about 100 atoms (starting temperature 1200 K) at 0.7 K/ps, under 0.3 GPa, and another, PET-MAD, annealed them. VASP, in r²SCAN+rVV10 without spin, then relaxed each glass's atoms and volume at 0 K. The melts were cooled under a load, which was chosen to bring six trial glasses near their measured densities. So fast a quench leaves more disorder than a real glass has, and the composition may really crystallise or unmix.", "cell": "Number 2 of 6. One cell's values scatter about the glass's.", "atoms_in_the_cell": {"Ge": 18, "Se": 16, "Si": 30, "Te": 36}, "structure": {"method": "A learned potential's quench, last relaxed in r²SCAN+rVV10 by our DFT code.", "cubic_cell_side_angstrom": 14.61, "positions_angstrom": {"Ge": [[9.89, 1.3, 14.16], [5.79, 3.26, 12.48], [9.59, 3.07, 8.75], [8.29, 1.5, 5.49], [8.29, 8.84, 3.15], [7.28, 6.76, 13.91], [0.75, 12.48, 10.93], [5.76, 3.6, 1.55], [2.1, 1.21, 8.66], [2.71, 10.09, 0.28], [6.47, 14.57, 4.58], [4.19, 5.69, 1.38], [11.62, 8.29, 11.1], [14.47, 11.01, 12.77], [5.77, 12.04, 1.21], [9.91, 4.97, 0.66], [8.6, 0.96, 1.69], [6.07, 1.13, 1.06]], "Se": [[7.23, 4.76, 11.05], [4.51, 13.01, 12.64], [6.6, 7.21, 1.86], [7.69, 7.36, 5.11], [13.39, 7.55, 6.18], [11.15, 6.24, 3.94], [10.38, 0.82, 8.74], [12.1, 10.61, 12.28], [13.4, 3.64, 5.51], [4.78, 0.71, 3.15], [11.42, 10.23, 1.74], [7.66, 4.24, 0.01], [8.5, 1.36, 12.15], [6.1, 4.03, 3.95], [6.55, 13.24, 9.74], [4.67, 7.94, 10.9]], "Si": [[12.77, 13.55, 0.82], [7.45, 5.79, 3.52], [14.37, 11.84, 0.44], [7.88, 12.7, 4.14], [13.26, 5.38, 7.07], [13.17, 5.12, 3.79], [8.8, 12.53, 6.33], [12.13, 11.33, 10.0], [13.68, 10.31, 2.15], [2.44, 4.62, 6.84], [6.47, 9.9, 8.27], [13.37, 2.91, 0.29], [4.82, 11.98, 10.63], [9.03, 3.36, 11.11], [3.43, 0.39, 12.15], [9.14, 13.26, 2.24], [11.32, 12.47, 2.35], [5.84, 9.87, 10.55], [11.19, 3.3, 14.11], [14.59, 6.85, 4.38], [6.81, 12.2, 7.66], [0.62, 5.01, 8.27], [14.07, 4.62, 1.71], [9.52, 9.46, 10.26], [0.09, 8.22, 2.43], [3.72, 7.4, 8.88], [11.98, 12.28, 4.57], [9.58, 4.89, 2.99], [9.88, 0.03, 6.64], [2.29, 3.54, 14.22]], "Te": [[9.89, 7.33, 14.26], [7.57, 3.3, 7.15], [13.97, 6.78, 0.45], [10.05, 2.43, 3.56], [14.32, 11.38, 4.38], [1.92, 3.91, 2.13], [11.58, 14.09, 13.29], [12.99, 9.29, 8.98], [2.42, 6.33, 4.93], [4.31, 1.94, 10.39], [5.2, 9.86, 14.37], [0.93, 0.18, 12.0], [11.02, 5.38, 8.26], [0.17, 3.5, 12.89], [4.37, 9.12, 7.1], [2.63, 11.62, 9.35], [7.78, 9.58, 12.11], [8.25, 12.1, 0.2], [2.1, 12.56, 0.87], [3.34, 1.29, 14.54], [2.81, 2.23, 6.27], [5.0, 13.55, 6.47], [12.17, 14.55, 5.6], [9.75, 11.98, 9.84], [1.48, 9.02, 12.86], [10.49, 10.67, 5.9], [11.34, 4.19, 11.77], [8.5, 8.37, 8.21], [6.33, 10.75, 3.7], [1.29, 7.09, 9.57], [2.54, 8.75, 2.49], [13.47, 13.31, 9.37], [3.83, 5.29, 13.2], [13.9, 0.98, 1.84], [0.07, 2.84, 9.32], [4.55, 5.17, 8.12]]}}, "density": {"method": "The volume that VASP's r²SCAN+rVV10 gave after the learned potential's quench.", "known_error": "It was about 4% under the measured density in 32 chalcogenide glasses and films.", "g_per_cm3": 4.26}, "thermal_conductivity": {"method": "Calculated by the harmonic theory of Allen and Feldman, in r²SCAN+rVV10 without spin, by our plane-wave PAW DFT code. That relaxed the cell's atoms again at its volume, to 0.003 eV/Å, and found its force constants by perturbation theory, at 300 eV and Γ. They were interpolated to 4×4×4 wavevectors, with the long-ranged forces of the Born charges. A mode's diffusivity sums its couplings to the others by the heat flux, and we gave that sum's delta function a Gaussian's standard deviation of 0.43 meV, which is four spacings of the lower half of the modes. The modes have Bose–Einstein statistics, and the structure is frozen at every temperature. Anharmonicity, the long free paths of sound waves, any electrons' heat and a film's interfaces are left out.", "known_error": "It usually reads low, and it failed its check on changes. For about 35 chalcogenide glasses and films at room temperature, it gave a median of about 0.75 of the measured value, and 0.6 to 1.15 for eight in ten. Most bulk selenides read about 0.7, as did Ge₂Sb₂Te₅, the best-measured film, while one laboratory's films and two Te-rich glasses mostly read high. It followed the changes among bulk Ge–Ga–Se glasses, but among like tellurides it did worse than assuming none. Other temperatures are unchecked, and many such glasses soften or crystallise below 600 K.", "at_300_k_w_per_m_k": 0.143, "along_x_y_and_z_at_300_k_w_per_m_k": [0.157, 0.135, 0.139], "by_temperature_w_per_m_k": {"100 K": 0.128, "150 K": 0.136, "200 K": 0.14, "250 K": 0.142, "300 K": 0.143, "400 K": 0.145, "500 K": 0.145, "600 K": 0.146}}, "dielectric_response": {"method": "Perturbation theory in r²SCAN+rVV10 by our DFT code, on one shifted k-point, with the ions' part from the harmonic modes at Γ. One soft mode can dominate that part in a cell.", "known_error": "These weren't checked against measurements, and defect levels in a quenched cell's gap can inflate them. In 99 chalcogenide cells the electronic constant was a median 6% above that of a method in VASP, and the static one 9%.", "electronic_dielectric_constant": 9.02, "static_dielectric_constant": 12.0, "mean_born_charges_e": {"Ge": 1.63, "Se": -1.65, "Si": 1.32, "Te": -1.18}}, "run_times": ["r²SCAN+rVV10 relaxation, perturbation theory with a field and Allen–Feldman sums in our DFT code (100 atoms): 960 s on 16 vCPUs (AMD EPYC)."]}